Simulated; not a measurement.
{"formula": "NiRh2Zn", "space_group": "P4/mmm", "property": "magnetic ground state among collinear orders", "method": {"name": "r²SCAN", "program": "dft", "known_error": "On metals of V to Ni other than oxides and halides in our tests, it told rightly whether a magnet has a net moment or is an antiferromagnet in 82 of 96, made strong magnets' net moments 14% too large on average, and gave moments to 13 of 22 that have no magnetic order. Its competing phases and elements may have used any of our builds. Put on one zero, their energies agreed within 0.13 meV per atom in nine of ten, but about one magnetic run in fifty ended in another state."}, "notes": ["The moments are spins alone, and a site's is that within a sphere whose radius is about 0.4 of its atom's shortest bond.", "Plain r²SCAN's moments in the antiferromagnetic metals that we tested were about right where the measured ones are large, but 1 to 2 μB too high where those are about 2 μB or less. Plain r²SCAN also gives moments, small or large, to many metals that have no magnetic order."], "caution": "Some of these results are doubtful; see the notes after them.", "structure": {"cell": {"a": 4.146, "c": 2.982}, "sites": [["Ni", "1a", 0, 0, 0], ["Rh", "2e", 0, 0.5, 0.5], ["Zn", "1c", 0.5, 0.5, 0]], "relaxed_in": "r²SCAN", "starting_structure": "a calculated one from the Alexandria database"}, "values": {"magnetic_order": "antiferromagnetic", "kind_of_order_is_decided_in_this_method": true, "net_moment_μB_per_formula_unit": 0.0, "site_moments_μB": {"Ni": [1.0, -1.0]}, "list_of_orders": [{"order": "the ground state's order (spins opposed in none of the Ni–Ni pairs at 2.98 Å and all at 4.15 Å)", "energy_meV_per_magnetic_atom": -80}, {"order": "spins opposed in all of the Ni–Ni pairs at 2.98 Å and none at 4.15 Å", "energy_meV_per_magnetic_atom": -68}, {"order": "parallel spins (0.4 μB on Rh)", "energy_meV_per_magnetic_atom": 0}]}, "ground_state": {"method": "r²SCAN", "program": "dft", "energy_above_hull_meV_per_atom": 50}, "notes_on_the_results": {"notes": ["By their coarse meshes of k-points, the list's energies can be several meV off.", "Another structure of this formula, one built by analogy with a form of FeRh₂Zn, in space group Fm-3m, lies 21 meV per atom below the crystal.", "Spins are parallel out to 2.98 Å, and opposed in all of the Ni–Ni pairs at 4.15 Å and in all at 5.11 Å. The spins form alternating (110) layers, 2.9 Å apart.", "This is the lowest state found from 17 collinear starts. The list's distances and energies, per Ni, are from rougher runs with fewer k-points, on one structure close to the final one. With the two compared states relaxed and with the full k-points, this state lies 74 meV per Ni below the state without moments."]}}